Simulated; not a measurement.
{"film": "amorphous In–Ga–Zn oxide (In:Ga:Zn = 2:1:3)", "defect": "one added H", "method": "Plane-wave PAW DFT in VASP 6.6.1, with the potentials In_d, Ga_d_GW, Zn, O and H, at 450 eV, in a periodic amorphous cell of about 72 metal atoms, made self-consistent at the one k-point (¼, ¼, ¼). Each run begins with a rough one in PBEsol, which in a charged cell gives a BRMIX warning, as it starts from neutral atoms. Every run is a single point at a structure that r²SCAN relaxed in our DFT code, in a cell that a learned potential had quenched. A defect's structure is a minimum from a search about one site. It needn't be the lowest there, nor its charge the stable one. The cell has one defect for about 100 O, and a uniform background cancels any charge. Its O are matched to the perfect film's by the least movement, which also names any vacant site, and a distance from the defect is from the nearest of that site and its H. r²SCAN and LAK are meta-GGAs, and HSE06 is a screened hybrid. A quadrupole coupling, as NMR sees it, is C_Q = eQV_zz/h, where V_zz is the largest principal value in size of the electric field gradient at the nucleus, with the atoms at rest and no spin. η is that tensor's asymmetry, from 0 to 1, and near 1 the sign of C_Q means little. Q is 2.85783 for ²H, −25.58 for ¹⁷O, 772 for ¹¹⁵In, 107 for ⁷¹Ga and 122 for ⁶⁷Zn, in mb (Pyykkö, Mol. Phys. 116, 1328, 2018), the last good to 8%. The cores are frozen, so their polarisation is left out. The atoms described are any H, any hydroxyl's O, the nearest metal to any H on metal and, where electrons are trapped, the nearby metal or pair of metals whose spheres gain most s electrons in r²SCAN. Beside an H, those must also match the metals that hold the electrons in our DFT code. If that leaves no O or no metal, the most changed one is added, which is that within 4 Å whose 1s level the defect moves most, up or down. In, Ga and Zn count as bonded to O within 2.65, 2.35 and 2.5 Å, and to H within 2.45, 2.2 and 2.25, and H to O within 1.3.", "film's_making": "The film is modelled by 7 cubic, periodic and stoichiometric cells of 162 atoms, with no surface and no hydrogen of their own. A learned potential cooled each from a melt, at 10 K/ps from 1,900 to 700 K, at no pressure. 3 more of this film's cells were dropped for beginning to crystallise. r²SCAN relaxed the cells to zero pressure, though a cube keeps a shear stress of about 1 GPa, and aged them: it put a vacancy (neutral, and +2) or a proton at each O, or a hydride beside each metal atom, relaxed, undid that and relaxed again, and kept any form that was over 0.04 eV lower with no O–O or metal–metal bond. A wider search can still find lower ones. A sputtered or ALD film isn't made so, and its structure may differ.", "known_errors": "Against PySCF's r²SCAN with all electrons in 11 small molecules, the gradients at In, Ga and Zn were on average 10 to 12% too small with the usual potentials, and 2 to 4% with semicore ones, which free the next s and p shells. With either they were about 4% too small at O, and 3% too large at H. In four cells of amorphous InGaZnO₄, semicore potentials raised In's by 10%, Ga's by 9% and Zn's by 4%. No value here is corrected for that. In five defects' cells with the usual potentials, a cutoff of 600 eV or four k-points moved an element's in r²SCAN by under 1% on average. No larger cell was tried, and no second code has repeated a film.", "lab_check": "Against seven measured couplings of Zn, Ga and O in crystalline oxides and hydroxides, r²SCAN's median miss was 20%, which misses our bar of 15%, LAK's 20% and HSE06's 18%. r²SCAN's were 20 to 26% too small at three Ga, 43% at the one Zn, and up to 17% too large at three O. With semicore potentials, which we tried afterwards, its median miss was 18%. We found none at In or H, or in a film.", "series": "Quadrupole couplings: added H atoms in amorphous In–Ga–Zn oxide (In:Ga:Zn = 2:1:3)", "cell": {"name": "cell 7, site 115", "atoms_with_no_defect": "In24 Ga12 Zn36 O90", "side_Å": 12.76, "film's_density_g/cm³": 6.06}, "charge": "−1", "hydrogen_is": "a hydroxyl", "atoms_within_4_Å_of_the_defect_or_described_below,_by_their_numbers_in_this_cell,_xyz_in_Å": "H 162: 0.00 0.00 0.00; O 126: -0.28 0.27 -0.92; O 132: 0.16 -0.31 1.58; Zn 70: -2.10 0.31 -0.05; Zn 51: 0.33 -1.38 -1.85; Zn 67: 0.90 1.88 -1.26; O 82: 1.72 1.75 0.55; In 2: 2.31 -0.31 1.01; O 142: 2.05 -1.21 -0.91; In 1: 0.17 1.85 1.97; O 115: -1.76 1.91 1.11; O 89: -2.64 -1.44 0.41; Ga 32: -0.71 -1.40 2.78; O 143: -3.08 0.85 -1.70; O 159: -0.48 -3.17 -1.74; O 113: 2.29 -2.47 1.52; Zn 41: 2.79 -0.15 -2.45; O 86: -0.55 -1.06 -3.56; Zn 55: -2.34 -2.86 -0.82; O 108: 1.97 1.56 -2.88; In 23: 0.24 4.41 -1.49", "about_this_form": ["This form is a minimum in r²SCAN, but not in HSE06. Relaxing it in HSE06 in our DFT code led to another structure, with a move of 0.7 Å and a formation energy about 0.2 eV lower. All values here, HSE06's included, are at r²SCAN's structure.", "A wider search in r²SCAN has since found a lower form at this site and charge.", "Its H is bonded as at charge +1, and metals nearby trap the two further electrons. Except in Ga-rich films with no In, such forms nearly always lie over their site's form at +1 in HSE06, even with the Fermi level at the conduction edge.", "The film doesn't go back once this defect is undone, so its changes include a lasting rearrangement."], "nuclei": [{"nucleus": "²H of atom 162", "is": "a hydroxyl's H", "neighbours_(and_how_many_O_each_metal_has)": "nearest O at 1.001 and 1.61 Å; its O has Zn at 1.99 Å (4 O), Zn at 2.02 Å (4 O), Zn at 2.02 Å (3 O)", "C_Q_MHz": {"r²SCAN": 0.186, "LAK": 0.183, "HSE06": 0.187}, "η": {"r²SCAN": 0.04, "LAK": 0.04, "HSE06": 0.04}}, {"nucleus": "¹⁷O of atom 126", "is": "a hydroxyl's O", "neighbours_(and_how_many_O_each_metal_has)": "Zn at 1.99 Å (4 O), Zn at 2.02 Å (4 O), Zn at 2.02 Å (3 O); H at 1.001 Å", "from_the_defect_Å": 1.0, "in_the_perfect_film": "Zn at 1.92 Å (4 O), Zn at 1.94 Å (4 O), Zn at 1.97 Å (5 O), Zn at 1.98 Å (4 O)", "moved_from_there_Å": 0.36, "in_the_perfect_film_in_r²SCAN": {"C_Q_MHz": -1.61, "η": 0.91}, "C_Q_MHz": {"r²SCAN": -3.98, "LAK": -4.38, "HSE06": -4.01}, "η": {"r²SCAN": 0.26, "LAK": 0.25, "HSE06": 0.25}}, {"nucleus": "¹¹⁵In of atom 23", "is": "a metal with a share of the trapped electrons", "neighbours": "O at 2.16, 2.17 and 2.19 Å; nearest metal Zn at 2.62 Å", "from_the_defect_Å": 4.66, "in_the_perfect_film": "O at 2.02, 2.12, 2.14, 2.14 and 2.24 Å; nearest metal Ga at 2.93 Å", "moved_from_there_Å": 0.97, "s_electrons_gained_in_r²SCAN": 0.17, "in_the_perfect_film_in_r²SCAN": {"C_Q_MHz": -238, "η": 0.9}, "C_Q_MHz": {"r²SCAN": -305, "LAK": -322, "HSE06": -325}, "η": {"r²SCAN": 0.37, "LAK": 0.34, "HSE06": 0.35}}], "other_atoms_within_4_Å": {"columns": "the atom (and its neighbours), its distance from the defect in Å, C_Q in MHz in the perfect film in r²SCAN, the same here in r²SCAN, LAK and HSE06, and η here in r²SCAN", "rows": ["O 132 (In2Ga, was In2GaZn) 1.62 -3.83 -3.82 -3.65 -3.97 0.63", "Zn 70 (4 O, was 5 O) 2.13 -19.6 -19.2 -19.4 -20.2 0.80", "Zn 51 (4 O) 2.33 38.0 28.0 28.5 28.2 0.42", "Zn 67 (3 O, was 4 O) 2.43 -11.9 -14.2 -13.9 -14.5 0.51", "O 82 (In2Zn2) 2.52 2.94 3.17 3.05 3.31 0.03", "In 2 (6 O, was 5 O) 2.54 259 230 229 243 0.48", "O 142 (InZn3) 2.55 -2.92 -3.35 -3.26 -3.49 0.99", "In 1 (5 O) 2.70 147 137 135 144 0.73", "O 115 (In2Zn) 2.82 -2.15 3.37 3.12 3.54 0.79", "O 89 (Zn3) 3.04 4.46 4.73 4.44 4.90 0.48", "Ga 32 (4 O) 3.19 14.1 13.2 13.4 13.9 0.39", "O 143 (Zn4) 3.62 3.46 3.02 2.84 3.10 0.77", "O 159 (InZn3) 3.65 -1.99 -1.98 -1.94 -1.97 0.39", "O 113 (In2Zn2) 3.69 -3.07 3.62 3.31 3.80 0.89", "Zn 41 (4 O) 3.72 15.0 15.8 16.0 16.2 0.79", "O 86 (In2Zn, was In2Zn2) 3.75 3.37 4.70 4.36 4.96 0.67", "Zn 55 (4 O) 3.78 21.7 21.8 22.2 22.5 0.88", "O 108 (InZn3) 3.83 -2.00 -1.57 -1.51 -1.66 0.97"]}, "run_times": ["r²SCAN ground state, with core levels and field gradients, in VASP, 2 runs (162 to 163 atoms): 465 to 638 s each on 16 vCPUs (AMD EPYC, Intel Xeon).", "LAK ground state, with core levels and field gradients, in VASP (163 atoms): 1,079 s on 16 vCPUs (Intel Xeon).", "HSE06 ground state, with core levels and field gradients, in VASP (163 atoms): 2,651 s on 16 vCPUs (AMD EPYC)."]}